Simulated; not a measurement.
{"material": "amorphous SiO₂/largely crystalline HfO₂ with an oxide layer of 75% Mo and 25% Sc", "family": "dipole layers between amorphous silica and largely crystalline hafnia", "design": {"dopant": "Sc", "codopant": "Mo", "share": 75}, "added_cations_1e14_per_cm2": {"Mo": 5.44, "Sc": 1.81}, "method": "Learned potentials made this structure. NEP89 quenched the two films, and PET-MAD relaxed them, and then, with every mass set to 25 u, melted the middle of the stack at 5000 K, held it at 3200 K for 4.5 ps, cooled it to 1400 K in 9 ps and then to 100 K, and relaxed it. r²SCAN at 500 eV (PAW, Γ point, dipole correction) then relaxed it for up to 12 steps, towards 0.12 eV/Å. Atoms tagged 0 stayed where the potentials put them, and those tagged 2 moved as one body. The undoped stacks' and crystalline oxides' values were calculated beforehand in the DFT code, with the same PAW files. A threshold shift is the vacuum step of a blank, which is the same stack with a layer of HfO₂, less this stack's.", "check_against_measurements": "This method missed its check: for six elements, differences between mean shifts were 0.32 V off, where 0.25 was allowed and predicting no change gives 0.44. That supports a large change's direction, and not its size. The other quantities are unchecked. No measured shift was compared for Mo. Measured with Sc alone, in other stacks: −0.05 V for a whole film of its oxide, with fixed charge taken out (Adachi et al., ECS Transactions 11(4), 157, 2007).", "limits": "There is no silicon channel, gate metal or fixed charge, and the layer was put at the interface by hand. The potentials have no explicit long-range electrostatics. PET-MAD's energies favour large dipoles more than r²SCAN's do, so it probably exaggerates differences between layers. The slab's free faces can set its gap. The melt's height is fixed by an assumed volume for each oxide, which the added thickness mostly repeats.", "note": "This is one small glass. Its step scatters from glass to glass by 0.6 to 1.2 V, depending on the layer, so only the mean of many is a prediction. A state's shares are as the DFT code divides it among the atoms, and another division would give other shares.", "zero_of_the_shifts": "The blank only adds HfO₂ to HfO₂, which should shift nothing, yet its vacuum step lies 0.26 ± 0.05 V from that of the stack with no layer, for an unknown cause. So the zero of these shifts is unsure by about that much, and those from the blank were mostly more negative than the measured ones. This layer's mean shift is negative from the blank and positive from the stack with no layer, so the calculation doesn't show which way it moves a threshold.", "threshold_shift_of_all_cells_V": {"mean": -0.142, "standard_error": 0.07, "cells": 127, "mean_from_the_stack_with_no_layer": 0.121}, "r2SCAN": {"vacuum_step_hafnia_less_silica_eV": -1.568, "slab_gap_eV": 2.879, "highest_filled_state_shares": {"O": 0.94, "Si": 0.03, "Hf": 0.0, "Mo": 0.01, "Sc": 0.01}, "lowest_empty_state_shares": {"O": 0.37, "Si": 0.0, "Hf": 0.06, "Mo": 0.57, "Sc": 0.01}, "threshold_shift_V": -0.025, "largest_force_left_eV_per_angstrom": 0.065, "dopants": {"Mo": {"effective_coordination_number": 3.84, "oxygen_bond_angstrom": 1.776, "share_of_its_oxygens_on_Si": 0.08, "share_of_its_oxygens_on_Hf": 0.52}, "Sc": {"effective_coordination_number": 5.73, "oxygen_bond_angstrom": 2.112, "share_of_its_oxygens_on_Si": 0.25, "share_of_its_oxygens_on_Hf": 0.42}}, "Si_O_Si_bridges": 46, "oxygens_on_one_Si": 4, "O_O_bonds": 0}, "structure_from_the_learned_potentials": {"cell_angstrom": [10.5, 10.5, 30.0], "elements": "O O O Si O O Si O O Si Si Si O O Si Si O Si O Si O Si Si Si O O Si O Si O O O Si Si O O Si O O Si O O Si O O O O O O O O O O Si O Si Si O O Si O O O O O O O O Si O O O O O O O Hf Hf Hf Hf Hf Hf O Hf O Hf O O O O Hf O Hf O O O Hf O O Hf O O O O O O Hf Hf O O O O Hf Hf O O O O O O O O O O Hf O O O O O Hf Hf Hf Hf O Hf O Hf O O O O O Hf O Mo O O Mo O O Mo Mo O O Sc O O O O O O Mo Sc Mo O O O O O O O O", "tags": "10010000100000111011110111110010001010000100001011110011000110000111010121122221211111121222112222112211111121212121211121222121221122221212122111111111111111111111111111111", "positions_angstrom": [[1.092, 0.199, 12.802], [1.394, 6.51, 7.286], [8.62, 4.161, 5.029], [0.318, 6.802, 10.943], [8.257, 10.079, 8.568], [5.277, 7.773, 5.5], [3.845, 8.242, 6.068], [9.301, 0.424, 6.467], [5.45, 8.211, 10.008], [4.896, 7.31, 8.779], [1.675, 0.043, 8.654], [8.517, 4.153, 8.156], [9.757, 8.275, 7.2], [2.667, 0.768, 7.617], [8.3, 10.304, 10.201], [6.801, 2.565, 11.016], [5.512, 2.619, 12.029], [6.628, 7.547, 6.354], [4.044, 6.135, 9.508], [3.417, 0.828, 10.854], [4.216, 1.679, 9.75], [6.566, 7.94, 11.18], [4.367, 3.67, 6.071], [4.237, 8.713, 12.458], [9.818, 10.41, 10.774], [9.634, 5.843, 11.555], [8.196, 5.255, 11.03], [0.466, 8.211, 11.749], [2.022, 5.938, 5.903], [6.277, 7.185, 7.921], [7.795, 8.918, 10.873], [3.202, 4.806, 5.937], [3.911, 0.792, 6.606], [8.727, 9.536, 7.118], [6.379, 2.907, 9.469], [3.847, 7.892, 7.672], [0.02, 9.747, 12.078], [3.892, 2.138, 5.648], [4.679, 3.568, 7.661], [0.535, 7.675, 8.006], [0.061, 2.708, 6.197], [7.79, 3.754, 11.544], [7.195, 4.681, 5.699], [7.486, 8.92, 6.286], [1.434, 8.998, 8.25], [0.747, 5.16, 5.186], [9.395, 9.649, 13.352], [3.81, 9.864, 5.826], [10.449, 7.146, 9.41], [7.471, 1.077, 10.834], [5.821, 8.372, 12.55], [2.937, 2.078, 11.796], [7.202, 4.192, 7.237], [10.064, 4.243, 5.848], [7.053, 6.391, 11.266], [3.301, 6.04, 10.969], [5.148, 2.332, 8.589], [7.341, 6.294, 5.638], [0.371, 0.977, 8.453], [4.032, 3.265, 12.374], [2.162, 0.097, 10.168], [2.702, 7.331, 5.314], [9.688, 4.899, 7.3], [8.979, 2.593, 8.273], [5.714, 4.137, 5.221], [1.686, 5.928, 10.896], [3.908, 4.681, 11.593], [8.348, 5.042, 9.449], [9.943, 1.676, 7.322], [3.53, 7.416, 11.788], [5.21, 1.019, 7.602], [3.383, 3.312, 13.813], [9.969, 0.881, 24.971], [8.37, 3.964, 19.265], [8.913, 6.466, 18.411], [1.22, 3.275, 22.956], [2.972, 4.692, 23.437], [1.219, 2.029, 24.543], [8.225, 7.274, 24.546], [0.907, 3.207, 20.788], [6.472, 4.693, 23.436], [8.558, 5.722, 20.318], [1.248, 9.33, 19.152], [8.216, 8.737, 20.827], [2.877, 3.667, 17.852], [3.129, 1.759, 18.171], [7.23, 7.132, 20.479], [8.231, 8.523, 22.964], [2.469, 7.123, 20.044], [1.221, 5.802, 23.156], [9.972, 9.938, 23.449], [1.223, 8.524, 22.963], [2.38, 5.321, 18.859], [8.923, 9.309, 18.896], [9.975, 8.57, 24.926], [2.971, 8.572, 24.919], [8.221, 2.027, 24.541], [2.969, 3.324, 24.912], [9.907, 7.239, 20.826], [9.604, 3.521, 17.684], [9.97, 3.323, 24.917], [4.72, 0.554, 23.153], [1.554, 1.632, 19.592], [9.886, 4.482, 21.397], [9.741, 1.871, 20.701], [2.927, 9.814, 21.378], [3.028, 8.427, 18.387], [1.447, 7.116, 15.746], [4.723, 5.806, 23.148], [2.776, 4.233, 20.836], [6.468, 3.323, 24.907], [6.761, 4.461, 21.296], [2.969, 9.94, 23.446], [7.851, 2.703, 20.893], [2.976, 6.129, 24.965], [10.022, 1.651, 17.859], [8.223, 0.55, 23.157], [4.12, 1.69, 19.866], [0.329, 3.466, 13.27], [4.561, 9.329, 19.196], [2.97, 0.884, 24.968], [7.209, 1.712, 18.926], [1.218, 0.552, 23.158], [4.718, 3.28, 22.953], [6.47, 9.941, 23.445], [6.143, 1.84, 21.263], [6.472, 6.13, 24.964], [5.444, 6.846, 15.356], [8.226, 3.274, 22.955], [8.223, 5.803, 23.153], [10.402, 0.423, 19.366], [4.737, 10.474, 20.751], [4.719, 2.03, 24.537], [4.724, 7.276, 24.543], [9.971, 6.128, 24.969], [9.972, 4.69, 23.441], [10.063, 9.808, 21.256], [1.222, 7.275, 24.548], [1.45, 6.689, 17.682], [6.474, 8.572, 24.917], [2.872, 5.654, 15.468], [4.722, 8.528, 22.961], [6.468, 0.883, 24.966], [1.136, 8.31, 20.918], [5.255, 10.111, 15.673], [4.495, 5.809, 16.277], [3.53, 8.883, 13.894], [7.789, 3.239, 16.752], [6.36, 2.8, 17.799], [9.148, 9.911, 16.239], [8.516, 5.041, 13.974], [8.788, 7.988, 17.433], [10.231, 10.212, 14.913], [4.141, 10.16, 11.688], [7.203, 8.025, 16.925], [1.787, 2.017, 13.61], [1.154, 9.18, 15.253], [5.388, 4.324, 16.413], [4.065, 6.386, 18.055], [0.636, 6.292, 14.025], [0.574, 4.284, 19.074], [2.873, 10.405, 17.316], [10.161, 4.79, 14.247], [4.87, 3.38, 20.831], [3.611, 9.905, 15.491], [10.393, 4.388, 16.025], [6.585, 9.794, 21.318], [0.166, 1.392, 15.025], [9.854, 7.436, 16.102], [5.596, 3.9, 18.98], [5.026, 1.786, 17.212], [2.97, 0.937, 14.902], [3.176, 8.149, 16.361]]}, "structure_after_r2SCAN": {"cell_angstrom": [10.5, 10.5, 30.0], "elements": "O O O Si O O Si O O Si Si Si O O Si Si O Si O Si O Si Si Si O O Si O Si O O O Si Si O O Si O O Si O O Si O O O O O O O O O O Si O Si Si O O Si O O O O O O O O Si O O O O O O O Hf Hf Hf Hf Hf Hf O Hf O Hf O O O O Hf O Hf O O O Hf O O Hf O O O O O O Hf Hf O O O O Hf Hf O O O O O O O O O O Hf O O O O O Hf Hf Hf Hf O Hf O Hf O O O O O Hf O Mo O O Mo O O Mo Mo O O Sc O O O O O O Mo Sc Mo O O O O O O O O", "tags": "10010000100000111011110111110010001010000100001011110011000110000111010121122221211111121222112222112211111121212121211121222121221122221212122111111111111111111111111111111", "positions_angstrom": [[1.239, 0.082, 12.848], [1.394, 6.51, 7.286], [8.62, 4.161, 5.029], [0.348, 6.774, 10.95], [8.257, 10.079, 8.568], [5.277, 7.773, 5.5], [3.845, 8.242, 6.068], [9.301, 0.424, 6.467], [5.466, 8.217, 10.002], [4.896, 7.31, 8.779], [1.675, 0.043, 8.654], [8.517, 4.153, 8.156], [9.757, 8.275, 7.2], [2.667, 0.768, 7.617], [8.361, 10.276, 10.213], [6.851, 2.542, 11.002], [5.568, 2.588, 12.016], [6.628, 7.547, 6.354], [4.073, 6.133, 9.547], [3.436, 0.811, 10.863], [4.215, 1.685, 9.758], [6.603, 7.922, 11.153], [4.367, 3.67, 6.071], [4.306, 8.696, 12.481], [9.861, 10.362, 10.855], [9.657, 5.824, 11.553], [8.225, 5.245, 11.024], [0.505, 8.157, 11.787], [2.022, 5.938, 5.903], [6.277, 7.185, 7.921], [7.845, 8.879, 10.846], [3.202, 4.806, 5.937], [3.911, 0.792, 6.606], [8.727, 9.536, 7.118], [6.397, 2.881, 9.462], [3.847, 7.892, 7.672], [0.095, 9.694, 12.154], [3.892, 2.138, 5.648], [4.679, 3.568, 7.661], [0.535, 7.675, 8.006], [0.061, 2.708, 6.197], [7.833, 3.741, 11.532], [7.195, 4.681, 5.699], [7.486, 8.92, 6.286], [1.434, 8.998, 8.25], [0.747, 5.16, 5.186], [9.533, 9.572, 13.468], [3.81, 9.864, 5.826], [10.484, 7.136, 9.419], [7.535, 1.061, 10.827], [5.891, 8.368, 12.532], [2.989, 2.037, 11.846], [7.202, 4.192, 7.237], [10.064, 4.243, 5.848], [7.069, 6.369, 11.258], [3.338, 6.015, 11.015], [5.148, 2.332, 8.589], [7.341, 6.294, 5.638], [0.371, 0.977, 8.453], [4.097, 3.216, 12.409], [2.178, 0.1, 10.163], [2.702, 7.331, 5.314], [9.688, 4.899, 7.3], [8.979, 2.593, 8.273], [5.714, 4.137, 5.221], [1.724, 5.912, 10.922], [3.919, 4.649, 11.663], [8.356, 5.047, 9.442], [9.943, 1.676, 7.322], [3.585, 7.386, 11.848], [5.21, 1.019, 7.602], [3.559, 3.165, 13.894], [10.353, 0.651, 25.234], [8.742, 3.74, 19.522], [9.237, 6.262, 18.683], [1.603, 3.044, 23.218], [3.356, 4.461, 23.699], [1.603, 1.798, 24.806], [8.609, 7.043, 24.809], [1.287, 2.992, 21.029], [6.855, 4.462, 23.698], [8.93, 5.501, 20.587], [1.612, 9.117, 19.402], [8.598, 8.506, 21.095], [3.24, 3.454, 18.108], [3.513, 1.549, 18.419], [7.602, 6.905, 20.789], [8.615, 8.292, 23.226], [2.836, 6.912, 20.267], [1.605, 5.572, 23.419], [10.356, 9.707, 23.712], [1.607, 8.293, 23.226], [2.727, 5.126, 19.094], [9.268, 9.094, 19.137], [10.359, 8.339, 25.188], [3.355, 8.341, 25.182], [8.604, 1.796, 24.804], [3.353, 3.094, 25.174], [10.285, 7.016, 21.093], [9.953, 3.294, 17.933], [10.354, 3.092, 25.179], [5.104, 0.323, 23.415], [1.923, 1.418, 19.835], [10.253, 4.244, 21.657], [10.122, 1.649, 20.953], [3.301, 9.578, 21.641], [3.354, 8.233, 18.564], [1.71, 6.895, 15.966], [5.106, 5.576, 23.411], [3.149, 4.014, 21.083], [6.852, 3.092, 25.17], [7.15, 4.231, 21.562], [3.353, 9.709, 23.708], [8.236, 2.485, 21.161], [3.36, 5.898, 25.227], [10.39, 1.43, 18.096], [8.607, 0.319, 23.42], [4.474, 1.446, 20.14], [0.556, 3.278, 13.476], [4.889, 9.109, 19.416], [3.354, 0.653, 25.23], [7.574, 1.478, 19.18], [1.602, 0.321, 23.421], [5.102, 3.049, 23.215], [6.854, 9.71, 23.707], [6.528, 1.623, 21.516], [6.856, 5.899, 25.226], [5.719, 6.603, 15.497], [8.61, 3.044, 23.218], [8.607, 5.572, 23.415], [10.776, 0.214, 19.616], [5.109, 10.217, 20.987], [5.103, 1.799, 24.8], [5.108, 7.045, 24.805], [10.355, 5.897, 25.231], [10.356, 4.459, 23.703], [10.446, 9.588, 21.514], [1.606, 7.044, 24.81], [1.784, 6.502, 17.919], [6.857, 8.341, 25.179], [3.135, 5.436, 15.704], [5.106, 8.298, 23.223], [6.852, 0.652, 25.228], [1.524, 8.097, 21.168], [5.465, 9.97, 15.798], [4.796, 5.572, 16.453], [3.715, 8.869, 13.973], [8.141, 3.045, 17.007], [6.736, 2.59, 18.079], [9.361, 9.662, 16.407], [8.783, 4.82, 14.163], [9.068, 7.773, 17.698], [10.407, 9.996, 15.059], [4.157, 10.128, 11.692], [7.469, 7.753, 17.225], [1.993, 1.82, 13.76], [1.331, 8.944, 15.349], [5.708, 4.106, 16.614], [4.384, 6.203, 18.209], [0.864, 6.091, 14.241], [0.936, 4.078, 19.324], [3.194, 10.222, 17.531], [10.417, 4.58, 14.491], [5.245, 3.149, 21.084], [3.821, 9.756, 15.636], [10.698, 4.203, 16.271], [6.964, 9.562, 21.57], [0.386, 1.16, 15.199], [10.141, 7.208, 16.383], [5.965, 3.701, 19.241], [5.402, 1.582, 17.482], [3.148, 0.808, 15.137], [3.405, 8.0, 16.505]]}, "run_times": ["melt and quench of 2 cells with the learned potential PET-MAD, 64 runs (173 atoms): 3,276 to 6,754 s each on 4 vCPUs (AMD EPYC).", "r²SCAN relaxation, 128 runs (173 atoms): 110 to 1,056 s each on 16 vCPUs (AMD EPYC, Intel Xeon).", "HSE06 single point, 4 runs (173 atoms): 512 to 878 s each on 16 vCPUs (AMD EPYC, Intel Xeon)."]}